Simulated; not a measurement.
{"formula": "SrMg2In2", "space_group": "P4/nmm", "property": "optical response and colour of a metal", "method": {"name": "r²SCAN", "program": "dft", "known_error": "In our tests on 21 metals, its reflectance near 633 nm missed the measured one by 4 percentage points in the median, but by 19 to 28 in copper, TiN and AuAl₂, and in an earlier test by 38 in VN."}, "notes": ["The spectrum is that of independent particles, without local fields or spin–orbit coupling. The free electrons' damping isn't calculated, but taken as 0.1 eV. The transitions between bands are smeared by 0.1 eV, and their lifetimes, which would smooth peaks and dips, are left out.", "A reflectance is a flat surface's at normal incidence, and the colour is that of its mirror reflection in daylight. They and ε are means over polarisations. The film is free-standing and has that mean ε, and the sunlight is AM1.5G. The sphere is far smaller than the wavelength, and a value for a range is a mean over photon energy. The dip is the lowest clear local minimum from 390 to 750 nm, and its place is only rough.", "The lowest plasmon is taken as the first energy at which ε₁ rises through zero with an ε₂ under 2, or under 5 if that zero is sharp. The strongest peak of energy loss can lie far higher. Over 8 eV ε₁ often grazes zero, so the plasmon can be many eV wide, and another zero could have counted. Its energy hasn't been tested against measurement."], "caution": "The crystal's structure or ground state is in some doubt; see the notes after the results.", "values": {"unscreened_plasma_energy_of_free_electrons_eV": 4.93, "least_unscreened_plasma_energy_over_polarisations_eV": 3.56, "polarisation_of_plasmon_and_onset": "across c", "lowest_plasmon_eV": 10.65, "interband_onset_eV": null, "reflectance_percent": {"450 nm": 58, "550 nm": 52, "633 nm": 59, "650 nm": 59}, "permittivity_at_633_nm": {"ε1": -5.0, "ε2": 16}, "dip_in_reflectance": {"wavelength_nm": 570, "reflectance_percent": 50}, "interband_ε2": {"0.5 eV": 63, "0.75 eV": 23, "1 eV": 21, "1.25 eV": 19, "1.5 eV": 12, "2 eV": 15, "3 eV": 13, "5 eV": 2.8}, "plasmonic_quality_−ε1/ε2_at_633_nm": 0.31, "colour_CIELAB": {"L*": 78, "a*": 4, "b*": -5, "C*": 6}, "sunlight_absorbed_by_an_opaque_piece_percent": 36, "daylight_through_a_10_nm_film_percent": 27, "width_of_hyperbolic_range_eV": 0.0, "absorption_of_a_small_sphere_in_water_um2_per_um3": {"400 to 700 nm": 17, "700 to 1350 nm": 6.9}, "mean_interband_ε2_from_800_to_2500_nm": 24}, "structure": {"origin_choice": 2, "cell": {"a": 4.7, "c": 12.707}, "sites": [["Sr", "2c", 0.25, 0.25, 0.2497], ["Mg", "2a", 0.75, 0.25, 0], ["Mg", "2c", 0.25, 0.25, 0.6384], ["In", "2b", 0.75, 0.25, 0.5], ["In", "2c", 0.25, 0.25, 0.8602]], "relaxed_in": "r²SCAN", "starting_structure": "a calculated one from the Alexandria database"}, "ground_state": {"method": "r²SCAN", "program": "dft", "energy_above_hull_meV_per_atom": 46, "magnetic_order": "none"}, "notes_on_the_results": {"notes": ["The free electrons' plasma energy is 4.93 eV (5.5 across c and 3.6 along c). The plasmon is given for light polarised across c, where the crystal conducts best. With the transitions between bands, the lowest plasmon lies at 10.65 eV, where that polarisation's ε₁ rises through zero and ε₂, with the free electrons' part, is 0.18.", "Up to 8 eV, the mean ε₂ of the transitions between bands has a local peak of 18 at 1.8 eV. For light polarised across c, the ε₂ of the transitions between bands is already over 1 at 0.3 eV, the lowest energy that is looked at, so no onset is given. A clear window, in which it stays under 1 just above the plasmon, is looked for only where the plasmon lies under 5 eV.", "At 633 nm, by axis, ε is −7.6 + 14i across c and 0.18 + 20i along c. Depending on the polarisation, it reflects 61% across c and 54% along c, a contrast of 7 points.", "Between 0.5 and 5 eV, a small sphere of it in water absorbs with its most prominent peak at 1.63 eV, where its cross-section for each volume is 12 μm² per μm³ and ε is −5.7 + 12i for the polarisation that absorbs most. By 5 eV that cross-section has risen further, to 183. The sphere's plasmon needs ε₁ near −3.5 and a small ε₂.", "From 1.35 eV to 1.98 eV, ε₁ is negative for one polarisation and positive for another, and that is the widest of several such stretches. But to count as hyperbolic it has to be larger in size than ε₂ in both, and no such range is 0.05 eV wide. Within that stretch it comes nearest at 1.68 eV, where ε is −3.9 + 14i across c and 4.6 + 18i along c.", "The remaining notes are on the crystal's structure and ground state.", "The crystal lies 46 meV per atom above another structure of this formula, one from the Materials Project in space group I4/mmm."]}, "run_times": {"this_property": ["r²SCAN single point with independent-particle optics (10 atoms, 256 k-points, 128-point k-mesh for the optics, 145 bands, k·p interpolation between the k-points): 71 s on 4 vCPUs (AMD EPYC)."]}}